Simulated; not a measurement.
{"formula": "Ba3P2Se8", "space_group": "P2_1/c", "property": "point defect", "of": {"defect": "Mn on Ba's site", "site": ["Ba", "4e", 0.4231, 0.516, 0.3271]}, "method": {"name": "r²SCAN+rVV10 supercell at one k-point, searched from several starting structures in PBEsol, relaxed in VASP, given its energies by single points in our DFT code, corrected for its size, and set against HSE06's band edges", "program": "VASP 6.6.1 for the supercells' structures, with our DFT code for their energies, our DFT code for the band edges and the permittivity, and pydefect 0.10.1 for the correction", "known_error": "Twenty-nine levels of Ti to Cu, nearly all in tetrahedral semiconductors, were 0.2 eV from measured ones on average, but both in gaps of over 3.5 eV were 0.8 too high; formation energies were 0.5 eV off for Schottky and Frenkel pairs, nearly all in halides, and a like calculation of neutral oxygen vacancies was 0.8 eV off. All those tests but the oxygen vacancies' had VASP's energies for the supercells, and not our DFT code's. The cells weren't relaxed again in our DFT code, which would usually change the energies only slightly."}, "notes": ["Where Mn has a partly filled d or f shell, its levels are less sure, since r²SCAN misplaces such a shell.", "The remaining notes are on the crystal's structure and ground state.", "The gap in r²SCAN+rVV10 is typically 20 to 30% too narrow, by our tests."], "caution": "The crystal's structure or ground state is in some doubt; see the notes after the results.", "structure": {"cell": {"a": 18.019, "b": 6.888, "c": 12.241, "beta": 89.69}, "sites": [["Ba", "4e", 0.0783, 0.0083, 0.1478], ["Ba", "4e", 0.2545, 0.0682, 0.4719], ["Ba", "4e", 0.4231, 0.516, 0.3271], ["P", "4e", 0.1389, 0.5459, 0.3326], ["P", "4e", 0.3619, 0.0206, 0.1673], ["Se", "4e", 0.0695, 0.716, 0.8975], ["Se", "4e", 0.0908, 0.2309, 0.8927], ["Se", "4e", 0.1248, 0.5472, 0.1537], ["Se", "4e", 0.2486, 0.5856, 0.409], ["Se", "4e", 0.2513, 0.1429, 0.2005], ["Se", "4e", 0.3781, 0.7345, 0.0913], ["Se", "4e", 0.4199, 0.0098, 0.326], ["Se", "4e", 0.421, 0.2345, 0.0646]], "relaxed_in": "r²SCAN+rVV10", "starting_structure": "a calculated one from the Materials Project"}, "values": {"host_band_gap_eV": 2.04, "stable_charges": [1, 0, -1], "transition_levels": [{"charges": "+1/0", "above_valence_band_eV": 0.12, "below_conduction_band_eV": 1.92}, {"charges": "0/-1", "above_valence_band_eV": 2.01, "below_conduction_band_eV": 0.02}], "formation_energy_with_fermi_level_at_valence_band_top_eV": {"+3": 1.85, "+2": 1.8, "+1": 1.78, "0": 1.89, "-1": 3.91}, "formation_energy_with_fermi_level_in_mid_gap_eV": 1.89, "growth_for_these_energies": {"favours_the_defect": "most", "chemical_potentials_from_elements_at_0_K_eV": {"Mn": -1.94, "Ba": -4.65}, "in_equilibrium_with": ["the phases into which the crystal would decompose, in its place", "solid BaSe from the Materials Project", "solid Ba₂MnSe₃ from the Materials Project"]}, "unpaired_electrons": {"+1": 4, "0": 5, "-1": 4}}, "ground_state": {"method": "r²SCAN+rVV10", "program": "our DFT code", "energy_above_hull_meV_per_atom": 7, "magnetic_order": "none"}, "notes_on_the_results": {"notes": ["Charges from +3 to −1 were calculated, in a supercell of 104 atoms whose images lie 13.8 Å apart. There, at one mean-value k-point, away from Γ, VASP relaxed 35 defect structures with PBEsol, and then, with r²SCAN+rVV10, the best at each charge that the defect held. A relaxation stops, often at its first step in the second functional, once it is predicted to gain under 4 meV more in the first or 8 meV in the second, and that gain is counted. One that runs out of steps may have up to 50 meV left. The size correction (after Kumagai and Oba) uses a static permittivity of 11.2 to 13.6 by axis. Of three sites it is on one that may not be the lowest, since their order in PBEsol at a charge of +3 turns on where the size correction is centred. Its other charges were started only there, and on another site its levels may differ.", "Aligned by the mean electrostatic potential, HSE06's valence-band top lies 0.31 eV below r²SCAN+rVV10's, and its conduction-band bottom 0.25 eV above r²SCAN+rVV10's, whose gap is 1.48 eV with the supercell's settings. Unless it is said below, a deep level stays put while those edges move, so its depth changes by that edge's shift.", "The formation energies and levels are from single points in our DFT code with r²SCAN+rVV10, at the same k-point, on the structures that VASP relaxed: the perfect cell's and the defect's at charges of +3, +2, +1, 0 and −1. The elements' energies are our DFT code's too, as the chemical potentials are. The structures, the spins and the orbitals that decide which states count are VASP's. So are r²SCAN's own gap and band edges above.", "At a charge of +1, with four unpaired electrons and 93% of the atoms' spin on one Mn, it has 6 Se at 2.50 to 3.91 Å and 1 P at 3.37 Å, where Ba had 9 Se at 3.33 to 3.75 Å and 1 P at 3.88 Å (of which 3 Se are now 4.12 to 4.37 Å away), and lies 1.0 Å off the site, and 3 Se atoms have moved 0.7 to 0.9 Å towards the defect's site. At a charge of 0, with five unpaired electrons and 97% of the atoms' spin on one Mn, it has 5 Se at 2.63 to 2.95 Å, where Ba had 9 Se at 3.33 to 3.75 Å and 1 P at 3.88 Å (of which 1 P is now 4.74 Å away and 4 Se are now 3.66 to 4.86 Å away), and lies 1.3 Å off the site, and 2 Se atoms have moved 0.8 to 1.0 Å towards the defect's site. At a charge of −1, with four unpaired electrons and 90% of the atoms' spin on one Mn, it has 5 Se at 2.66 to 2.86 Å, where Ba had 9 Se at 3.33 to 3.75 Å and 1 P at 3.88 Å (of which 1 P is now 4.77 Å away and 4 Se are now 3.67 to 4.95 Å away), and lies 1.4 Å off the site, and one Se atom has moved 1.1 Å towards the defect's site.", "These energies put the crystal 7 meV per atom above its competing phases of other formulas, which is within the functional's error, so it is taken as level with them, which narrows the chemical potentials' range or fixes them.", "At a charge of +3 and +2, where it isn't stable, the last carriers may be the band's own, which only so small a cell holds near the defect. The level (+1/0) lies inside r²SCAN's own valence band, and would leave the gap if it moved with that edge to HSE06's. The level (0/−1) lies inside r²SCAN's own conduction band, and would leave the gap if it moved with that edge to HSE06's. The level (0/−1) lies so near the conduction-band bottom that the charge −1 may not be stable. Only the nearest neighbours are listed, so longer bonds may be left out.", "The remaining notes are on the crystal's structure and ground state.", "Learned potentials relaxed some other structures of this formula and put them higher, and DFT didn't calculate them, so one may still be lower."]}, "run_times": {"this_property": ["Our DFT code, r²SCAN single point, 2 runs (52 atoms): 12 s (8 k-points) and 31 s (30 k-points) on 16 vCPUs (AMD EPYC).", "Our DFT code, r²SCAN single point with band energies, 3 runs (52 atoms): from 19 s (8 k-points, bands at 5 k-points) to 51 s (8 k-points, bands at 32 k-points) on 16 vCPUs (AMD EPYC), summing to 1.7 min.", "Our DFT code, HSE06 single point (52 atoms, 4 k-points): 7.3 min on 32 vCPUs (AMD EPYC).", "Our DFT code, r²SCAN DFPT Γ-point phonons, permittivity and Born charges with their ground state (52 atoms, 12 k-points, further k-points of its own for the field's response): 15 min on 16 vCPUs (AMD EPYC).", "pydefect, finite-size charge corrections, 35 runs: 2 to 3 s each on 4 vCPUs, summing to 80 s.", "Our DFT code, r²SCAN+rVV10 single point, 5 runs (104 atoms, 1 k-point, spin-polarised): from 58 s (charged cell) to 71 s on 16 vCPUs (Intel Xeon), summing to 5.3 min.", "Our DFT code, r²SCAN+rVV10 single point (104 atoms, 1 k-point): 67 s on 4 vCPUs (Intel Xeon).", "Our DFT code, r²SCAN+rVV10 single point with band energies (52 atoms, 18 k-points, bands at 4 k-points): 2.0 min on 4 vCPUs (Intel Xeon).", "Its runs, timed or not, include those on the perfect crystal, and any on an element, but not those behind its hull of competing phases."]}}